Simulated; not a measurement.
{"formula": "Ba2ZnF7", "space_group": "C2/c", "property": "magnetic moments under pressure", "method": {"name": "r²SCAN, from cells of slightly less and more volume with the shape and atoms relaxed, at 0 K", "program": "dft", "known_error": "In our tests of r²SCAN on three strongly magnetic metals, the net moment's fall with pressure was within 12% of the measured one in two of them, but three times too small in YFe₂, and in 29 crystals whose d ln m/d ln V was 1 or more, another meta-GGA found no magnetic order in half, and typically differed by a factor of two in the rest."}, "notes": ["The remaining notes are on the crystal's structure and ground state.", "Without a U, r²SCAN can turn an insulating oxide or halide with moments into a metal.", "r²SCAN can give a metal moments that are too large, or that the real one lacks, and can choose the wrong order."], "caution": "Some of these results are doubtful; see the notes after them.", "values": {"log_moment_slope_with_log_volume": 0.06, "hydrostatic_bulk_modulus_GPa": 43.6}, "structure": {"cell": {"a": 11.606, "b": 9.198, "c": 7.232, "beta": 125.48}, "sites": [["Ba", "8f", 0.1625, 0.1434, 0.1848], ["Zn", "4e", 0, 0.5105, 0.25], ["F", "4e", 0, 0.9696, 0.25], ["F", "8f", 0.0516, 0.3704, 0.4742], ["F", "8f", 0.146, 0.356, 0.9212], ["F", "8f", 0.2357, 0.1092, 0.6057]], "relaxed_in": "r²SCAN", "starting_structure": "a calculated one from the Alexandria database"}, "ground_state": {"method": "r²SCAN", "program": "dft", "energy_above_hull_meV_per_atom": 86, "magnetic_order": "ferromagnetic"}, "notes_on_the_results": {"notes": ["With 2% less and more volume (steps of 0.02 in ln V), and the shape and atoms relaxed, in the same magnetic order, the pressure changes by +0.89 and −0.85 GPa, which is a bulk modulus of 43.6 GPa. Each 1% of volume changes a by 0.70%, b by 0.02% and c by 0.19%, and the angles too.", "The integral of the spin density's size, which is 0.11 μB per atom, changes by −0.10% when squeezed and by +0.12% when stretched, so d ln m/d ln V is 0.06. The net moment doesn't change.", "Its elastic constants didn't settle whether the structure is mechanically stable, and these results are for it with its symmetry kept."]}, "run_times": {"this_property": ["r²SCAN relaxation in a fixed cell, 9 runs (20 atoms, 288 k-points, spin-polarised): from 62 s (2 steps) to 1.7 min (5 steps) on 16 vCPUs (AMD EPYC), summing to 13 min."]}}